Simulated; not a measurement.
{"formula": "Sr5Ge2Sb", "space_group": "I4/mcm", "property": "Mössbauer parameters", "of": {"nucleus": "121Sb"}, "method": {"name": "r²SCAN", "program": "dft", "known_error": "In our tests its isomer shifts missed 16 measured ones by 0.5 mm/s on average, and its quadrupole couplings missed 83 measured ones of various elements, three of them Sb's, by 10% in the median."}, "notes": ["The parameters are for atoms at rest. Velocities are for the γ ray of 37.13 keV. The coupling is eQVzz, for the ground level's tabulated quadrupole moment Q of −543 mb (Stone, IAEA, INDC(NDS)-0833, 2021).", "The hyperfine field rests on the calculated magnetic order, leaves out its orbital and dipolar parts, and isn't given as a value. At Sb in Pd₂MnSb it was 15% too large (Phys. Rev. C 13, OSTI 7362589).", "The isomer shift is against InSb, from the density at the nucleus by a straight line that is fitted to the measured shifts of 16 sites. In our tests that line put InSb itself at +0.47 mm/s, and not at zero. How well it ranks similar crystals hasn't been tested.", "Spin–orbit coupling is left out, which can move the gradients at and beside Sb. In our tests it moved some heavy elements' by next to nothing, and Bi's in Bi₂Se₃ by over half.", "The gradients are those of the magnetic state, whose order, uneven filling of the orbitals or slight distortion can give a site a gradient or an asymmetry that the structure's symmetry forbids."], "caution": "The crystal's structure or ground state is in some doubt; see the notes after the results.", "values": {"sites": {"Sb": {"isomer_shift_mm_per_s": 1.36, "quadrupole_coupling_mm_per_s": -2.09, "Vzz_1e21_V_per_m2": 4.76, "asymmetry": 0, "Vzz_axis": "along c (towards a neighbouring Sr)", "contact_hyperfine_field_T": null}}}, "structure": {"cell": {"a": 8.32, "c": 15.572}, "sites": [["Sr", "4c", 0, 0, 0], ["Sr", "16l", 0.1697, 0.6697, 0.1401], ["Ge", "8h", 0.3844, 0.8844, 0], ["Sb", "4a", 0, 0, 0.25]], "relaxed_in": "r²SCAN", "starting_structure": "a calculated one from the Alexandria database"}, "ground_state": {"method": "r²SCAN", "program": "dft", "energy_above_hull_meV_per_atom": 0, "magnetic_order": "ferromagnetic", "kind_of_order_is_decided_in_this_method": false}, "notes_on_the_results": {"notes": ["At Sb the calculation gives a contact hyperfine field of +12.0 T, counted as positive along the crystal's net spin moment.", "By Löwdin's projections, Sb's valence shell holds 1.48 s and 4.00 p electrons, of which the p orbital along the axis of Vzz holds 1.31 electrons, and the two across it 1.35 each on average. These counts move charge from anions to cations, so they compare only between sites with like neighbours, and to about 0.03 electron. In our tests an imbalance of under 0.2 electron followed the gradient poorly. In a few test crystals an s electron was worth about −19 mm/s of shift, and a p electron +1.", "The remaining notes are on the crystal's structure and ground state.", "The magnetic order is undecided, since a rougher run with opposed spins, which are slight within the atomic spheres, ended near or below parallel spins and wasn't followed up. DFT often gives a metal weak moments that the real one lacks, so this one's may not be real."]}, "run_times": {"this_property": ["r²SCAN single point with electric field gradients, 2 runs (16 atoms, spin-polarised): 47 s (200 k-points) and 87 s (392 k-points) on 16 vCPUs (AMD EPYC).", "r²SCAN single point (16 atoms, 200 k-points, spin-polarised): 58 s on 16 vCPUs (AMD EPYC).", "Together these used 51 vCPU-minutes."]}}